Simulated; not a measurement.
{"formula": "CoRh4Ga3", "space_group": "Pmmm", "property": "orbital make-up of the electronic states", "method": {"name": "r²SCAN, with Löwdin's projections of the states", "program": "our DFT code", "known_error": "In our tests on 61 crystals, our DFT code and VASP agreed within 0.05 eV on a centre and 1 point on a share nine times in ten, but another choice of orbitals often changes a share by 10 to 60% of itself, and typically moves a centre by 0.1 eV, or by 0.3 for an early metal's d and 0.7 for a metal's p."}, "notes": ["Our DFT code projects the states on free atoms' orbitals, made orthogonal by Löwdin's method, and our own script averages over energy, so counts and shares are approximate.", "A shell's centre is the mean energy of the middle 80% of its filled states, over all its element's atoms, and its marks are the means around their 10% and 90% points. Its count includes its share of the bonds, so a formally empty shell has one too.", "Energies are from the Fermi level, and states are counted down to −12 eV, or −17 for Ga 4s and Ga 4p. A shell may have gaps between its marks, so its centre is a mean and needn't be a level. Weight in a distant band can pull a mark far out, and the centre too.", "Densities of states are of both spins, and are converged to about 5%, except beside narrow peaks and in dips. Those at the Fermi level are averaged over about 0.1 eV, so beside a steep edge they take in its tail.", "The rest of the states lies in shells that aren't named, such as most elements' outer s, or in no orbital, as between the atoms. Most metals' empty p shells aren't projected on, so their neighbours' counts and shares take in part of that weight.", "The remaining notes are on the crystal's structure and ground state.", "r²SCAN puts the magnetic metals Cr, Fe and Co too low in energy beside many of their compounds, so one that has been made can seem unstable, most of all where that element is among its competing phases.", "r²SCAN can give a metal moments that are too large, or that the real one lacks, and can choose the wrong order."], "structure": {"cell": {"a": 2.995, "b": 4.213, "c": 8.462}, "sites": [["Co", "1a", 0, 0, 0], ["Rh", "1f", 0.5, 0.5, 0], ["Rh", "1h", 0.5, 0.5, 0.5], ["Rh", "2s", 0.5, 0, 0.2557], ["Ga", "1c", 0, 0, 0.5], ["Ga", "2r", 0, 0.5, 0.2417]], "relaxed_in": "r²SCAN", "starting_structure": "a calculated one from the Alexandria database"}, "values": {"filled_shells": {"Co 3d": {"electrons_per_atom": 7.6, "centre_eV": -2.36, "lower_mark_eV": -4.5, "upper_mark_eV": -0.4}, "Rh 4d": {"electrons_per_atom": 8.4, "centre_eV": -2.82, "lower_mark_eV": -5.2, "upper_mark_eV": -1.1}, "Ga 4s": {"electrons_per_atom": 1.0, "centre_eV": -7.82, "lower_mark_eV": -9.8, "upper_mark_eV": -4.1}, "Ga 4p": {"electrons_per_atom": 2.1, "centre_eV": -4.42, "lower_mark_eV": -8.1, "upper_mark_eV": -1.5}}, "states_at_the_fermi_level_per_eV_per_atom": 0.29, "mean_states_per_eV_per_atom_in_ranges_from_the_fermi_level": {"−1.5 to 0 eV": 0.84, "−0.3 to 0 eV": 0.44, "0 to 0.3 eV": 0.18, "0 to 1.5 eV": 0.47}, "shares_at_the_fermi_level_percent": {"Rh 4d": 53, "Co 3d": 31, "Ga 4p": 9, "Ga 4s": 2, "the rest": 5}, "states_at_the_fermi_level_per_eV_per_atom_of_its_element": {"Co 3d": 0.72, "Rh 4d": 0.31, "Ga 4s": 0.017, "Ga 4p": 0.072}}, "ground_state": {"method": "r²SCAN", "program": "our DFT code", "energy_above_hull_meV_per_atom": 16, "magnetic_order": "antiferromagnetic"}, "notes_on_the_results": {"notes": ["Within 1.5 eV of the Fermi level the density of states, per eV and atom and averaged over about 0.1 eV, is highest (1.59) at −1.40 eV. Within 1.5 eV of the Fermi level it is lowest (0.17) at +0.20 eV."]}, "run_times": {"this_property": ["Our DFT code, r²SCAN single point with density of states (16 atoms, 420 k-points, 1,408-point k-mesh for the density of states, spin-polarised): 2.5 min on 16 vCPUs (Intel Xeon)."]}}